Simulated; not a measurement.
{"formula": "Y2WMoC3", "space_group": "Cm", "property": "plasma frequency and Fermi velocity", "method": {"name": "r²SCAN", "program": "The DFT code and BoltzTraP2 26.3.1", "known_error": "In our tests on 28 metals, its plasma frequencies missed the measured ones by 13% in the median and were mostly too high, most of all in the magnets Fe and FeSn, at 1.7 and 2.6 times the measured."}, "notes": ["BoltzTraP2 interpolated the bands from 531 irreducible k-points. The sums over the Fermi surface are at 300 K, without spin–orbit coupling. The plasma frequency is Drude's, unscreened. All electrons are taken to have one mean free path λ, which isn't calculated. Correlations that make electrons heavier are left out."], "structure": {"cell": {"a": 11.308, "b": 3.393, "c": 5.692, "beta": 107.41}, "sites": [["Y", "2a", 0, 0, 0], ["Y", "2a", 0.2263, 0, 0.6451], ["W", "2a", 0.4614, 0, 0.4449], ["Mo", "2a", 0.7626, 0, 0.1978], ["C", "2a", 0.3412, 0, 0.0833], ["C", "2a", 0.6123, 0, 0.3252], ["C", "2a", 0.8869, 0, 0.5638]], "relaxed_in": "r²SCAN", "starting_structure": "a calculated one from the Open Quantum Materials Database"}, "values": {"plasma_frequency_eV": 2.6, "rms_fermi_velocity_1e5_m_per_s": 3.11, "resistivity_times_mean_free_path_1e-16_ohm_m2": 25.0, "lowest_plasma_frequency_eV": 2.11, "highest_plasma_frequency_eV": 2.99, "resistivity_times_mean_free_path_along_best_axis_1e-16_ohm_m2": 19.5, "resistivity_times_mean_free_path_along_worst_axis_1e-16_ohm_m2": 37.7}, "ground_state": {"method": "r²SCAN", "program": "dft", "energy_above_hull_meV_per_atom": 27, "magnetic_order": "none"}, "notes_on_the_results": {"notes": ["The plasma frequency is 2.99 eV at 25° from [10−1], 2.64 along b and 2.11 at 13° from [101], with a root mean square of 2.60. On their own k-mesh, these sums have 0.40 states per eV and atom at the Fermi level.", "The resistivity times λ is 19.5 × 10⁻¹⁶ Ω m² at 16° from [10−1], 23.6 along b and 37.7 at 22° from [101], with a harmonic mean of 25.0."]}, "run_times": {"this_property": ["r²SCAN single point with band energies, 3 runs (7 atoms, 432 k-points): from 11 s (bands at 531 k-points) to 13 s (bands at 214 k-points) on 16 vCPUs (AMD EPYC), summing to 36 s.", "BoltzTraP2, band interpolation and Boltzmann transport, 2 runs (7 atoms, 4 bands): 3 s (214 irreducible k-points) and 3 s (531 irreducible k-points) on 4 vCPUs (Intel Xeon).", "Together these used 10 vCPU-minutes."]}}